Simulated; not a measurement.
{"step": "hfac* → CF2C(O)CHC(CF3)O* + F*", "abbreviations": {"hfac": "hexafluoroacetylacetonate, C5HO2F6"}, "face": "Cu(111)", "about": "Part of a network of reactions for the thermal atomic layer deposition of Cu on itself. The slab was cut from the crystal at rev-vdW-DF2's lattice (a = 3.608 Å), and is 6.2 Å thick, with its lowest 50% of atoms held. In rev-vdW-DF2's tests of this slab with Cl, CO and an adatom, a finer k-mesh than the energies' moved an energy of adsorption by up to 0.02 eV (1.4%), a wider cell (where the site was the same) by 0.03 eV (2.2%), and more held layers by 0.04 eV (3.0%), where the percentages are of those energies' mean size.", "method": "Plane-wave PAW DFT in our DFT code. rev-vdW-DF2 made the structures and vibrations, from starts that learned potentials proposed, and r²SCAN+rVV10, optB88-vdW and RPBE are single points on those structures. optB88-vdW is close kin to rev-vdW-DF2, so their agreement shows little, and RPBE has no dispersion, so it binds large fragments too weakly. A star marks what is adsorbed. Each fragment is alone in its cell on a clean face, where a film that grows is crowded and rough. Energies are electronic, with no zero-point energy unless they say so. The slab is Cu100, with its lowest 50 atoms held, in a cell of 1.41 nm² by 25 Å, with a dipole correction. Its k-mesh is 2×2 shifted for structures and 3×3 shifted for energies, which are extrapolated from a Gaussian smearing of 0.2 eV. Each energy had a search for lower electronic states. rev-vdW-DF2's also tested for a magnet, and the other methods have spin only where it found one. Wavenumbers are with the slab held still, so by the reduced mass the stretch of a bond to one of its atoms is too low, by up to about half where that atom is much the lighter. Reactants and products are each at their lowest found, and apart, from runs that aren't among those timed here. Atoms count as bonded within 1.22 times the sum of their covalent radii plus 0.1 Å, and hollows of different stacking aren't told apart.", "search": "The learned potential PET-MAD began 18 scans and 40 guesses with the bonds half made, and refined the lowest, which it also tried at 24 other places. Another learned potential climbed from 32 copies of the lowest tops. DFT tried 3 of the lowest paths, and a lower one may exist. Moves between sites and conformers are taken to be faster than the step. One calculator jumped between all these structures, which is the likely cause of any warning on its trajectory's energy.", "known_errors": ["Against 15 barriers of small molecules on Ru, Rh, Ir and NiAl, derived from measurements (three are those of functionals that match molecular beams, one of them RPBE), the mean absolute error was 0.41 eV (46% of the mean size) in rev-vdW-DF2, 0.50 (55%) in r²SCAN+rVV10, 0.35 (39%) in optB88-vdW and 0.16 (18%) in RPBE. On average rev-vdW-DF2 put the 7 from the gas 0.56 eV (77%) too low, the 5 splittings on the surface 0.29 eV (31%) too low and the 3 recombinations 0.28 eV (22%) too high. In rev-vdW-DF2, 29 differences between them of over 0.2 eV (0.87 on average) were 58% off, and 86% had the right sign. So rev-vdW-DF2 missed our pass mark (0.2 eV and 25%, with differences under 50% off and 85% right in sign). RPBE met it. Trends between faces are barely tested. No measured case had a halogen, a precursor or a large ligand, or was on Mo or a silicide.", "A random 162 steps were searched again on PET-MAD alone, about three times as hard and from another seed. In rev-vdW-DF2 its top was over 0.1 eV lower (about 14% of a typical barrier) in 24, and that much higher in 11. Only 10 of the lower ones were converged saddles that lead to the products, and those were at most 0.5 eV lower.", "As a test of the program alone, VASP made r²SCAN+rVV10 single points on the same structures for 1099 steps of smaller fragments without spin. Its barriers differed from our DFT code's by a mean 0.004 eV (0.6% of their mean size), and by at most 0.03."], "outcome": "The top is a saddle that was converged on DFT's forces, with a negative curvature along its mode. DFT relaxations from its two sides gave the structures before and after it. Those could stop at 0.05 eV/Å, so either may be a shelf and no true minimum.", "top_above_the_reactants_eV": {"rev-vdW-DF2": 0.92, "r²SCAN+rVV10": 0.85, "optB88-vdW": 0.87, "RPBE": 1.33, "range": "0.48 eV, 48% of their mean size (0.07 eV without RPBE)"}, "reaction_energy_eV": {"rev-vdW-DF2": 0.14, "r²SCAN+rVV10": -0.16, "optB88-vdW": 0.12, "RPBE": 0.69, "range": "0.85 eV, 306% of their mean size (0.30 eV without RPBE)", "signs": "differ"}, "rates": {"about": "By transition-state theory, at kT/h over the highest in free energy of the top and the two sides, with no tunnelling, diffusion or count of equivalent paths. Where two fragments meet, a constant is per site, and is to be multiplied by both coverages. The adsorbate's atoms vibrate harmonically on a rigid slab, with imaginary modes and those under 50 cm⁻¹ raised to that, which understates the entropy of what is loosely bound.", "°C": [200, 300, 400], "forward": {"rev-vdW-DF2_zero_point_change_to_the_top_eV": -0.07, "rev-vdW-DF2_prefactor_over_the_top_at_300_°C_per_s": "2.0e+12", "log10_rate_constant_per_s": {"rev-vdW-DF2": [3.3, 4.9, 6.0], "r²SCAN+rVV10": [4.0, 5.5, 6.5], "optB88-vdW": [3.8, 5.3, 6.4], "RPBE": [-1.2, 1.2, 2.9], "range": [5.2, 4.3, 3.6], "range_without_RPBE": [0.7, 0.6, 0.5]}}, "backward": {"rev-vdW-DF2_zero_point_change_to_the_top_eV": 0.01, "rev-vdW-DF2_prefactor_over_the_top_at_300_°C_per_s": "8.3e+12", "log10_rate_constant_per_s": {"rev-vdW-DF2": [4.5, 6.0, 7.0], "r²SCAN+rVV10": [2.1, 4.0, 5.3], "optB88-vdW": [4.9, 6.3, 7.3], "RPBE": [6.0, 7.2, 8.1], "range": [3.9, 3.2, 2.8], "range_without_RPBE": [2.8, 2.3, 2.0]}}}, "in_rev-vdW-DF2": {"apart": {"hfac*": "O to 2 Cu (×2)", "F*": "F to 3 Cu", "CF2C(O)CHC(CF3)O*": "O to 1 Cu (×2); C to 1 Cu (×2)"}, "along_the_path": {"before": {"eV_against_the_top_on_the_structures_mesh": -0.95, "parting_C7–F10_Å": 1.36, "bonded": "O to 1 Cu (×2)"}, "top": {"eV_against_the_top_on_the_structures_mesh": 0.0, "parting_C7–F10_Å": 1.93, "bonded": "O to 3 Cu; O to 2 Cu; F to 1 Cu"}, "after": {"eV_against_the_top_on_the_structures_mesh": -0.59, "parting_C7–F10_Å": 3.98, "bonded": "O to 3 Cu (×2); F to 3 Cu"}}, "at_the_top": {"bonds_to_the_slab_Å": {"O1–Cu(s)": [2.09, 2.12, 2.18], "O6–Cu(s)": [2.04, 2.22], "F10–Cu(s)": [2.0]}, "own_bonds_Å": {"O1–C2": 1.32, "C2–C3": 1.37, "C3–C5": 1.42, "C5–O6": 1.32, "C5–C7": 1.42, "C7–F8": 1.31, "C7–F9": 1.31, "C2–C11": 1.52, "C11–F12": 1.36, "C11–F13": 1.36, "C11–F14": 1.35}, "bader_charge_e": -1.46, "bader_charges_e": {"O1": -1.14, "C2": 0.65, "C3": 0.01, "C5": 0.72, "O6": -1.11, "C7": 1.39, "F8": -0.64, "F9": -0.62, "F10": -0.63, "C11": 1.73, "F12": -0.63, "F13": -0.63, "F14": -0.63}, "work_function_eV": {"clean": 5.04, "with_it": 5.01}, "d_band_centre_of_the_bonded_atoms_when_clean_eV": -2.45, "largest_move_of_a_slab_atom_Å": 0.11, "wavenumbers_cm-1": "327i 22 34 38 46 64 66 93 133 147 165 202 218 246 264 292 309 335 366 433 452 496 518 561 604 621 669 692 798 807 890 1039 1059 1086 1109 1218 1256 1304 1329 1422 1529 3123", "structure_Å": "O1 0.00 0.00 1.47; C2 0.24 -0.01 2.78; C3 1.23 0.71 3.40; H4 1.44 0.49 4.44; C5 2.02 1.69 2.74; O6 1.68 2.27 1.60; C7 3.32 1.98 3.24; F8 3.94 3.10 2.94; F9 3.73 1.49 4.39; F10 4.34 0.87 2.04; C11 -0.61 -1.01 3.55; F12 -0.35 -2.28 3.15; F13 -1.93 -0.79 3.32; F14 -0.40 -0.95 4.88; Cu(s) 1.42 0.75 0.00; Cu(s) 0.10 -1.53 0.02; Cu(s) -1.26 0.81 0.02; Cu(s) 2.70 3.05 0.02; Cu(s) 4.00 0.74 0.08"}}, "notes": ["Whatever has over nine atoms other than H is in a wider cell than the rest. Each energy is taken against its own cell's clean slab."], "run_times": ["a search for a fragment's poses with the learned potential PET-MAD (114 atoms): 952 s on 16 vCPUs (AMD EPYC).", "a search for a step's saddles with the learned potential PET-MAD (114 atoms): 876 s on 16 vCPUs (AMD EPYC).", "rev-vdW-DF2 search for a saddle and its ends in our DFT code, with the learned potential PET-MAD choosing the steps (114 atoms): 3,796 s on 16 vCPUs (Intel Xeon).", "rev-vdW-DF2 relaxation of a slab in our DFT code (100 atoms): 52 s on 16 vCPUs (AMD EPYC).", "rev-vdW-DF2 single point on a slab in our DFT code, with a search for lower electronic states, 3 runs (100 to 114 atoms): 39 to 1,428 s each on 16 vCPUs (AMD EPYC, Intel Xeon).", "r²SCAN+rVV10 single point on a slab in our DFT code, with a search for lower electronic states, 2 runs (100 to 114 atoms): 264 to 426 s each on 16 vCPUs (AMD EPYC).", "optB88-vdW single point on a slab in our DFT code, with a search for lower electronic states, 2 runs (100 to 114 atoms): 183 to 194 s each on 16 vCPUs (Intel Xeon).", "RPBE single point on a slab in our DFT code, with a search for lower electronic states, 2 runs (100 to 114 atoms): 118 to 169 s each on 16 vCPUs (Intel Xeon).", "searches for saddles and their ends with a learned potential, and not DFT (114 atoms): 22 s on one shared H100.", "rev-vdW-DF2 force constants of an adsorbate by finite differences in our DFT code, 3 runs (114 atoms): 944 to 1,553 s each on 16 vCPUs (AMD EPYC, Intel Xeon)."]}